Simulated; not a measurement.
{"formula": "Ta3V3B4", "space_group": "Amm2", "property": "Bader charges", "method": {"name": "r²SCAN, with Bader's analysis of the density", "program": "our DFT code", "known_error": "In our tests on over 100 crystals, our DFT code's and VASP's mean charges of an element differed by 0.01 e in the median, and by about 0.3 e at most, in perchlorates, where our DFT code's match a calculation with all the electrons."}, "notes": ["Sites are numbered by element in the order of the structure's list, and are given only where an element's atoms differ by 0.05 e or more.", "A Bader charge is not an oxidation state: in a salt it's usually smaller, and in an alloy it also counts how the atoms share the space.", "Our own script averages the atoms' charges, and gives any maximum of the density on a bond between two like atoms of a non-metal or metalloid to those atoms.", "Electrons between the atoms, as in an electride, count as an atom's unless the density has a maximum there.", "The values leave out spin–orbit coupling."], "structure": {"cell": {"a": 3.191, "b": 8.39, "c": 8.375}, "sites": [["Ta", "2a", 0, 0, 0], ["Ta", "4d", 0, 0.1809, 0.3229], ["V", "2a", 0, 0, 0.6423], ["V", "4e", 0.5, 0.2459, 0.573], ["B", "2b", 0.5, 0, 0.2119], ["B", "2b", 0.5, 0, 0.4374], ["B", "4e", 0.5, 0.1074, 0.8159]], "relaxed_in": "r²SCAN", "starting_structure": "a calculated one from the Alexandria database"}, "values": {"mean_charges_e": {"Ta": 1.06, "V": 0.81, "B": -1.41}, "charges_of_unlike_sites_e": {"V1": 1.03, "V2": 0.71, "B1": -1.44, "B2": -1.4, "B3": -1.39}, "mean_basin_volumes_Å3": {"Ta": 13.1, "V": 10.1, "B": 10.6}}, "ground_state": {"method": "r²SCAN", "program": "our DFT code", "energy_above_hull_meV_per_atom": 26, "magnetic_order": "none"}, "run_times": {"this_property": ["Our DFT code, r²SCAN single point with Bader charges (10 atoms, 800 k-points): 61 s on 4 vCPUs (AMD EPYC)."]}}